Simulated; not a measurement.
{"formula": "CaIn2Sn6", "space_group": "C2/m", "property": "optical response and colour of a metal", "method": {"name": "r²SCAN", "program": "dft", "known_error": "In our tests on 21 metals, its reflectance near 633 nm missed the measured one by 4 percentage points in the median, but by 19 to 28 in copper, TiN and AuAl₂, and in an earlier test by 38 in VN."}, "notes": ["The spectrum is that of independent particles, without local fields or spin–orbit coupling. The free electrons' damping isn't calculated, but taken as 0.1 eV. The transitions between bands are smeared by 0.1 eV, and their lifetimes, which would smooth peaks and dips, are left out.", "A reflectance is a flat surface's at normal incidence, and the colour is that of its mirror reflection in daylight. They and ε are means over polarisations. The film is free-standing and has that mean ε, and the sunlight is AM1.5G. The sphere is far smaller than the wavelength, and a value for a range is a mean over photon energy.", "The lowest plasmon is taken as the first energy at which ε₁ rises through zero with an ε₂ under 2, or under 5 if that zero is sharp. The strongest peak of energy loss can lie far higher. Over 8 eV ε₁ often grazes zero, so the plasmon can be many eV wide, and another zero could have counted. Its energy hasn't been tested against measurement.", "The remaining notes are on the crystal's structure and ground state.", "r²SCAN puts grey tin, the reference for Sn, about 0.1 eV per atom too far below white tin, the metal (against the real difference in Mehl et al., arXiv:2010.07168). So a metal's formation energy can be about 0.1 eV too high for each Sn atom, as our fit to measured intermetallics also finds, with a wide scatter. That changes its energy above the hull only where elemental Sn is a competing phase."], "values": {"unscreened_plasma_energy_of_free_electrons_eV": 5.74, "least_unscreened_plasma_energy_over_polarisations_eV": 4.77, "polarisation_of_plasmon_and_onset": "in the direction in which the crystal conducts best", "lowest_plasmon_eV": 12.63, "interband_onset_eV": null, "reflectance_percent": {"450 nm": 79, "550 nm": 80, "633 nm": 80, "650 nm": 80}, "permittivity_at_633_nm": {"ε1": -30, "ε2": 28}, "interband_ε2": {"0.5 eV": 156, "0.75 eV": 111, "1 eV": 82, "1.25 eV": 59, "1.5 eV": 43, "2 eV": 26, "3 eV": 10, "5 eV": 2.9}, "plasmonic_quality_−ε1/ε2_at_633_nm": 1.1, "colour_CIELAB": {"L*": 92, "a*": 0, "b*": 1, "C*": 1}, "sunlight_absorbed_by_an_opaque_piece_percent": 19, "daylight_through_a_10_nm_film_percent": 13, "width_of_hyperbolic_range_eV": 0.0, "absorption_of_a_small_sphere_in_water_um2_per_um3": {"400 to 700 nm": 7.4, "700 to 1350 nm": 1.9}, "mean_interband_ε2_from_800_to_2500_nm": 85}, "structure": {"cell": {"a": 6.732, "b": 16.27, "c": 4.761, "beta": 108.87}, "sites": [["Ca", "2a", 0, 0, 0], ["In", "4h", 0, 0.1594, 0.5], ["Sn", "4i", 0.3645, 0, 0.6871], ["Sn", "8j", 0.1607, 0.3314, 0.8379]], "relaxed_in": "r²SCAN", "starting_structure": "a calculated one from the Alexandria database"}, "ground_state": {"method": "r²SCAN", "program": "dft", "energy_above_hull_meV_per_atom": 142, "magnetic_order": "none"}, "notes_on_the_results": {"notes": ["The free electrons' plasma energy is 5.74 eV (6.4 perpendicular to the ab plane, 5.9 along b and 4.8 along a). The plasmon is given for light polarised in the direction in which the crystal conducts best. With the transitions between bands, the lowest plasmon lies at 12.63 eV, where that polarisation's ε₁ rises through zero and ε₂, with the free electrons' part, is 0.17.", "For light polarised in the direction in which the crystal conducts best, the ε₂ of the transitions between bands is already over 1 at 0.3 eV, the lowest energy that is looked at, so no onset is given. A clear window, in which it stays under 1 just above the plasmon, is looked for only where the plasmon lies under 5 eV.", "At 633 nm, depending on the polarisation, the reflectance runs from 77 to 82%, a contrast of 5 points.", "The absorption of a small sphere of it in water has no strong, clear peak between 0.5 and 5 eV, but rises to 96 μm² per μm³ by 5 eV. The sphere's plasmon needs ε₁ near −3.5 and a small ε₂."]}, "run_times": {"this_property": ["r²SCAN single point with independent-particle optics (9 atoms, 280 k-points, 140-point k-mesh for the optics, 135 bands, k·p interpolation between the k-points): 61 s on 16 vCPUs (AMD EPYC)."]}}